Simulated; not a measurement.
{"formula": "Sc4Ir2Cu", "space_group": "R-3m", "property": "electric field gradients and quadrupole couplings", "method": {"name": "r²SCAN", "program": "dft", "known_error": "These runs use's own PAW data, which differ from the ground state's."}, "notes": ["The gradients are for atoms at rest. Vzz is the tensor's principal value of largest size. A coupling is the size of eQVzz/h, for the isotope's tabulated quadrupole moment Q (Stone, IAEA, INDC(NDS)-0833, 2021). A site's number counts its element's sites in the structure's order.", "Spin–orbit coupling is left out, which can move the gradients at and beside Ir. In our tests it moved some heavy elements' by next to nothing, and Bi's in Bi₂Se₃ by over half."], "caution": "Some of these results are doubtful; see the notes after them.", "values": {"sites": {"Sc1": {"Vzz_1e21_V_per_m2": -2.22, "asymmetry": 0.0, "isotope": "45Sc", "quadrupole_coupling_size_MHz": 11.8, "highest_NQR_line_MHz": 2.53}, "Sc2": {"Vzz_1e21_V_per_m2": 2.12, "asymmetry": 0.0, "isotope": "45Sc", "quadrupole_coupling_size_MHz": 11.3, "highest_NQR_line_MHz": 2.41}, "Ir": {"Vzz_1e21_V_per_m2": 2.75, "asymmetry": 0.0, "Vzz_axis": "along c (towards a neighbouring Sc)", "isotope": "191Ir", "quadrupole_coupling_size_MHz": 54.2, "highest_NQR_line_MHz": 27.1}, "Cu": {"Vzz_1e21_V_per_m2": -0.11, "asymmetry": 0.0, "isotope": "63Cu", "quadrupole_coupling_size_MHz": 0.577, "highest_NQR_line_MHz": 0.289}}}, "structure": {"cell": {"a": 4.538, "c": 21.947}, "sites": [["Sc", "6c", 0, 0, 0.128], ["Sc", "6c", 0, 0, 0.3787], ["Ir", "6c", 0, 0, 0.2525], ["Cu", "3a", 0, 0, 0]], "relaxed_in": "r²SCAN", "starting_structure": "a calculated one from the Alexandria database"}, "ground_state": {"method": "r²SCAN", "program": "dft", "energy_above_hull_meV_per_atom": 4, "magnetic_order": "none"}, "notes_on_the_results": {"notes": ["By Löwdin's projections in the DFT code, Ir's d orbitals hold 8.21 electrons, and dxy + dx²−y² − (dxz + dyz)/2 − dz² is +0.01, with z along the axis of Vzz. These counts move charge from anions to cations, so they compare only between sites with like neighbours, and to about 0.03 electron. A positive imbalance makes Vzz more positive, but uneven p orbitals, which aren't counted, often outweigh it.", "The gradient at Ir is less sure than the known error says.", "At Sc1, Sc2 and Cu, a coarser mesh of k-points may change the gradient by up to a quarter, or by 0.04 × 10²¹ V/m² where it is small."]}, "run_times": {"this_property": ["r²SCAN single point with electric field gradients (7 atoms, 2,916 k-points): 34 s on 4 vCPUs (Intel Xeon).", "r²SCAN single point with electric field gradients on a coarser k-mesh as a check (7 atoms, 1,372 k-points): 27 s on 4 vCPUs (Intel Xeon).", "r²SCAN single point (7 atoms, 864 k-points): 17 s on 4 vCPUs (AMD EPYC).", "Together these used 5.2 vCPU-minutes."]}}